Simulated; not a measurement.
{"material": "AlN with Gd on 33.3% of the cation sites, as a (0001) film at -1% biaxial strain", "series": ["AlN with 16 X on cation sites, in a cell of 48 formula units, as a film at -1% strain: the element X changes", "AlN with n Gd on cation sites, in a cell of 48 formula units, as a film at -1% strain: the number n changes", "AlN with 16 Gd on cation sites, in a cell of 48 formula units, as a film: the strain changes"], "method": "Plane-wave PAW DFT in our DFT code, with static nuclei, in a neutral periodic cell of 48 formula units, Al32Gd16N48. Structures were searched with the learned potential PET-MAD, which also proposed the steps, and relaxed on r²SCAN+rVV10's forces at the k-point (¼, ¼, ¼). Values in r²SCAN, PBEsol and LDA are each relaxed again in that functional, on its own lattice, and HSE06's are single points on the r²SCAN+rVV10 structures. Energies, gaps and charges are taken on four k-points that include Γ, after a search for lower electronic states, which also tries spin in the main method, and in the others if the gap is narrow. A gap is between the last filled and the first empty level there, a defect's included. The smooth cutoff is centred at 570 eV, or 510 eV in HSE06. The film is a bulk cell with no surfaces, whose plane is held at this strain from the same composition's stress-free wurtzite phase (positive is tensile). Its height is free. The cations are in one fixed quasi-random arrangement. The 4f shell of Gd is held in the core. Coordinations are Hoppe's effective ones, with their weighted bond lengths. The dopants' and vacancies' sites aren't searched again in the reversed state, so it can differ in energy. Uniform reversal is a climbing elastic band on which the columns of atoms along c are held in step. The atoms are otherwise free. A barrier is its top over the starting state. That top wasn't tested for a second unstable direction, so a lower way may lie beside it. The polarisation is half the charge that a reversal moves along c, by Berry phases. Those phases, and the images' and the reversed state's energies, are at (¼, ¼, ¼). The steepest slope is the field along c at which the band's own path would run downhill throughout. Nothing is relaxed in a field, so it only estimates the intrinsic coercive field. Real films switch by nuclei and moving walls, at lower fields. The free path holds no atoms, and its barrier depends on the cell's size. It was searched with PET-MAD, on which its way between the saddles rests. The other methods have only the saddle that is highest in the main one.", "known_errors": ["The checks against measurements give mean differences, for r²SCAN+rVV10 unless another method is named. Our marks were set beforehand. A value's is in brackets, and changes between compositions or stresses have to be within 50% of their size, with 80% going the right way.", "The polarisation, against the remanent one of AlScN, AlBN, AlYN, AlGdN, GaScN and ZnMgO films: 7% off on 15 values (mark 10%); the changes are 37% off; 6 of 6 go the right way. This met our marks.", "The steepest slope of a uniform reversal's energy against its polarisation, in stress-free cells, against alloy films' coercive fields: 4.0 times as large on 9 values (mark 50%). This missed our marks. In clamped AlScN it's 6 times. Films switch by nuclei and moving walls.", "That slope's relative changes, against those of coercive fields: the changes are 39% off; 12 of 14 go the right way. This met our marks.", "Barriers have no measured values. Other dopants weren't checked, nor the effects of vacancies.", "VASP's r²SCAN+rVV10 differs by 1% on 6 barriers (of 228 meV per formula unit on average).", "In undoped crystals, on 24 barriers (of 409 meV per formula unit on average), the differences from the RPA are 3% for r²SCAN+rVV10, 4% for r²SCAN, 8% for PBEsol, 4% for LDA and 2% for HSE06.", "The free path is searched twice, the second time harder, and the lower sound one is kept. ", "Our DFT code warns that the Berry phases' mesh is coarse, but 2×2×4 k-points changed 7 polarisations by 0.2% at most.", "Another quasi-random arrangement of the dopants changed 12 uniform barriers by 4% on average, and 19 meV per formula unit at most."], "starting_state": {"r²SCAN+rVV10": {"a_A": 3.316, "c_A": 5.289, "c_over_a": 1.595, "mean_u": 0.3849, "least_and_most_buckling_of_a_column_A": [0.3, 0.82], "volume_per_cation_site_A3": 25.18, "by_element": {"Al": {"coordination": 3.9, "bond_A": 1.917, "bader_charge_e": 2.48}, "Gd": {"coordination": 4.0, "bond_A": 2.251, "bader_charge_e": 1.85}, "N": {"coordination": 3.3, "bond_A": 1.958, "bader_charge_e": -2.27}}, "mean_stress_in_the_plane_GPa": -2.6}, "gap_eV": {"r²SCAN+rVV10": 3.01, "HSE06": 3.72}}, "uniform_reversal": {"by the layered hexagonal structure": {"motion": "Each buckled layer flattens, and buckles the other way.", "barrier_meV_per_formula_unit": {"r²SCAN+rVV10": 424.8, "r²SCAN": 415.5, "PBEsol": 394.2, "LDA": 411.1, "HSE06": 415.9}, "polarisation_uC_per_cm2": {"r²SCAN+rVV10": 113.8, "r²SCAN": 113.4, "PBEsol": 112.7, "LDA": 114.6}, "steepest_slope_as_a_field_there_and_back_MV_per_cm": {"r²SCAN+rVV10": [37.9, 37.5], "r²SCAN": [37.5, 37.7], "PBEsol": [34.6, 34.3], "LDA": [36.2, 36.2]}, "reversed_state's_energy_meV_per_formula_unit": {"r²SCAN+rVV10": 3.5, "r²SCAN": 3.6, "PBEsol": 3.1, "LDA": 3.1}, "r²SCAN+rVV10": {"anions'_mean_travel_against_the_cations_A": 1.215, "effective_charge_of_an_anion_over_that_travel_e": -2.94, "images": {"charge_switched_uC_per_cm2": [0.0, 2.9, 12.9, 31.9, 55.8, 83.4, 112.9, 143.2, 171.3, 195.9, 215.0, 225.1, 227.6], "energy_meV_per_formula_unit": [0.0, 9.2, 58.3, 168.7, 298.4, 393.2, 424.5, 394.8, 305.1, 176.2, 64.2, 13.0, 3.5], "largest_force_left_eV_per_A": 0.07}}, "top": {"r²SCAN+rVV10": {"a_A": 3.316, "c_A": 5.236, "c_over_a": 1.579, "mean_u": 0.4991, "least_and_most_buckling_of_a_column_A": [-0.02, 0.06], "volume_per_cation_site_A3": 24.93, "by_element": {"Al": {"coordination": 3.4, "bond_A": 1.84, "bader_charge_e": 2.48}, "Gd": {"coordination": 4.0, "bond_A": 2.218, "bader_charge_e": 1.86}, "N": {"coordination": 2.7, "bond_A": 1.868, "bader_charge_e": -2.27}}, "mean_stress_in_the_plane_GPa": -18.6}, "gap_eV": {"r²SCAN+rVV10": 2.11, "HSE06": 2.87}}}}, "lowest_free_path_found": {"search": "PET-MAD relaxed 10 paths, towards 1 reversed state. The one that was kept, by its r²SCAN+rVV10 top, began as the route by the layered hexagonal structure, taken by single columns. It has 13 high summits in PET-MAD, of which r²SCAN+rVV10 refined 3.", "barrier_meV_per_formula_unit": {"r²SCAN+rVV10": 23.7, "r²SCAN": 20.7, "PBEsol": 23.5, "LDA": 25.5, "HSE06": 17.9}, "PET-MAD": {"deepest_well_on_the_way_under_both_polar_states_meV_per_formula_unit": 12}, "r²SCAN+rVV10": {"barrier_eV_per_cell": 1.14, "barrier_over_the_lowest_uniform_one": 0.06, "columns_at_the_top": {"under a fifth of the way": 20, "on their way": 1, "over four fifths of the way": 3}}, "top": {"r²SCAN+rVV10": {"a_A": 3.316, "c_A": 5.339, "c_over_a": 1.61, "mean_u": 0.4162, "least_and_most_buckling_of_a_column_A": [-0.59, 0.86], "volume_per_cation_site_A3": 25.42, "by_element": {"Al": {"coordination": 3.9, "bond_A": 1.908, "bader_charge_e": 2.48}, "Gd": {"coordination": 4.1, "bond_A": 2.26, "bader_charge_e": 1.86}, "N": {"coordination": 3.2, "bond_A": 1.947, "bader_charge_e": -2.27}}, "mean_stress_in_the_plane_GPa": -3.3}, "gap_eV": {"r²SCAN+rVV10": 2.93, "HSE06": 3.64}}}, "changes": {"from": "AlN with Gd on 33.3% of the cation sites, as a (0001) film at 0% biaxial strain", "the barrier to uniform reversal by the layered hexagonal structure, in meV per formula unit": {"r²SCAN+rVV10": 50.4, "r²SCAN": 47.0, "PBEsol": 52.6, "LDA": 56.0, "HSE06": 47.5, "methods_agree_on_the_sign": "yes"}, "the barrier on the lowest free path found, in meV per formula unit": {"r²SCAN+rVV10": -1.9, "r²SCAN": -0.7, "PBEsol": -3.4, "LDA": -4.2, "HSE06": -0.5, "methods_agree_on_the_sign": "too close to tell"}, "the polarisation that reverses by the layered hexagonal structure, in μC/cm²": {"r²SCAN+rVV10": 5.4, "r²SCAN": 5.2, "PBEsol": 5.6, "LDA": 5.8, "methods_agree_on_the_sign": "yes"}}, "r²SCAN+rVV10_structure_at_the_top_by_the_layered_hexagonal_structure": {"cell_A": [[9.949, 0.0, 0.0], [0.0, 11.488, 0.0], [0.0, 0.0, 10.471]], "fractional_positions": {"Al": "0.0081 0.0407 0.9880; 0.1672 0.2562 0.9660; 0.9952 0.1611 0.2831; 0.9936 0.0005 0.4554; 0.1596 0.2512 0.4774; 0.9891 0.1687 0.6624; 0.1462 0.4123 0.7005; 0.9938 0.6915 0.2107; 0.1571 0.9377 0.2363; 0.9845 0.5000 0.4698; 0.9800 0.6661 0.7104; 0.1567 0.9250 0.7175; 0.3342 0.1663 0.2306; 0.5005 0.3953 0.2449; 0.5082 0.2438 0.4912; 0.3346 0.4983 0.9664; 0.5029 0.7253 0.9211; 0.5131 0.9290 0.2240; 0.5138 0.7426 0.5110; 0.5118 0.8989 0.7184; 0.8376 0.2514 0.9775; 0.6645 0.1541 0.2745; 0.6804 0.9900 0.5148; 0.8245 0.2475 0.4696; 0.6824 0.1633 0.7022; 0.8427 0.4119 0.6897; 0.6568 0.4975 0.9732; 0.8329 0.9322 0.2287; 0.6767 0.4990 0.4772; 0.8228 0.7504 0.4884; 0.6838 0.6624 0.7093; 0.8587 0.9211 0.6986", "Gd": "0.1537 0.4047 0.2223; 0.9917 0.4907 0.9523; 0.1525 0.7775 0.9650; 0.1457 0.7558 0.4616; 0.3525 0.9933 0.9904; 0.5143 0.2524 0.9888; 0.3549 0.9996 0.4651; 0.3204 0.1630 0.7252; 0.5168 0.4169 0.7220; 0.3325 0.6676 0.2084; 0.3377 0.4864 0.4701; 0.3102 0.6665 0.7201; 0.6869 0.9995 0.9331; 0.8266 0.4081 0.2323; 0.8209 0.7642 0.9503; 0.6659 0.6726 0.2327", "N": "0.9862 0.0081 0.2516; 0.1669 0.2156 0.2648; 0.9928 0.1638 0.4723; 0.1313 0.4109 0.4469; 0.0123 0.0142 0.6915; 0.1327 0.2606 0.6795; 0.0036 0.1978 0.9730; 0.1901 0.4086 0.9793; 0.9896 0.5385 0.2023; 0.1473 0.7730 0.2192; 0.9636 0.6516 0.5095; 0.1563 0.9393 0.4226; 0.9955 0.4968 0.7228; 0.1240 0.7719 0.7062; 0.9937 0.6689 0.9143; 0.1505 0.9576 0.0304; 0.3525 0.0076 0.2310; 0.5025 0.2371 0.2297; 0.3364 0.1931 0.4986; 0.5341 0.3971 0.4991; 0.3326 0.9653 0.7224; 0.5282 0.2276 0.7459; 0.3151 0.1738 0.9569; 0.4960 0.4363 0.9573; 0.3491 0.4759 0.2407; 0.4944 0.7810 0.2147; 0.3493 0.6808 0.4735; 0.5344 0.8980 0.5302; 0.3069 0.4791 0.6947; 0.5200 0.7280 0.7158; 0.3358 0.6569 0.9554; 0.5149 0.8794 0.9116; 0.6699 0.9990 0.2389; 0.8283 0.2238 0.2750; 0.6578 0.1496 0.4680; 0.8342 0.4126 0.4614; 0.6907 0.0037 0.7085; 0.8293 0.2518 0.6705; 0.7011 0.1647 0.0066; 0.7948 0.4011 0.9610; 0.6406 0.4852 0.2642; 0.8478 0.7787 0.2192; 0.6681 0.6658 0.4629; 0.8439 0.9113 0.4998; 0.7049 0.5116 0.6831; 0.8241 0.7601 0.7205; 0.6484 0.6489 0.9772; 0.8896 0.9416 0.9275"}}, "run_times": ["one route's r²SCAN+rVV10 relaxations and elastic bands in our DFT code, with starts and steps from PET-MAD (96 atoms): 2,223 s on 8 vCPUs (Intel Xeon).", "a search for paths with PET-MAD, and its r²SCAN+rVV10 saddles in our DFT code, 2 runs (96 atoms): 3,330 to 5,733 s each on 16 vCPUs (AMD EPYC, Intel Xeon).", "r²SCAN+rVV10 single points in our DFT code, with a search for lower electronic states and Bader charges (96 atoms): 752 s on 8 vCPUs (Intel Xeon).", "the phases, bands and saddle relaxed again in r²SCAN, in our DFT code, with steps from PET-MAD (96 atoms): 1,699 s on 8 vCPUs (Intel Xeon).", "r²SCAN single points in our DFT code, with a search for lower electronic states (96 atoms): 397 s on 8 vCPUs (Intel Xeon).", "the phases, bands and saddle relaxed again in PBEsol, in our DFT code, with steps from PET-MAD (96 atoms): 527 s on 8 vCPUs (AMD EPYC).", "PBEsol single points in our DFT code, with a search for lower electronic states (96 atoms): 248 s on 8 vCPUs (Intel Xeon).", "the phases, bands and saddle relaxed again in LDA, in our DFT code, with steps from PET-MAD (96 atoms): 1,059 s on 8 vCPUs (Intel Xeon).", "LDA single points in our DFT code, with a search for lower electronic states (96 atoms): 261 s on 8 vCPUs (Intel Xeon).", "HSE06 single points in our DFT code, with a search for lower electronic states (96 atoms): 486 s on 16 vCPUs (AMD EPYC).", "r²SCAN+rVV10 single points in our DFT code, with a search for lower electronic states and Berry phases (96 atoms): 1,173 s on 8 vCPUs (Intel Xeon).", "r²SCAN single points in our DFT code, with a search for lower electronic states and Berry phases (96 atoms): 565 s on 8 vCPUs (Intel Xeon).", "PBEsol single points in our DFT code, with a search for lower electronic states and Berry phases (96 atoms): 552 s on 8 vCPUs (Intel Xeon).", "LDA single points in our DFT code, with a search for lower electronic states and Berry phases (96 atoms): 353 s on 8 vCPUs (Intel Xeon)."]}